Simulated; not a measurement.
{"formula": "TlLaGeSe4", "space_group": "Pbca", "property": "point defect", "of": {"defect": "La vacancy"}, "method": {"name": "HSE06 supercell at one k-point, with the atoms held where r²SCAN+rVV10 left them after a search in PBEsol, and corrected for its size", "program": "VASP 6.6.1, with our DFT code for the band gap and the permittivities, and pydefect 0.10.1 for the correction"}, "notes": ["Charges from +3 to −3 were calculated, in a supercell of 112 atoms whose images lie 13.6 Å apart. There, at one mean-value k-point, away from Γ, VASP relaxed 62 defect structures with PBEsol, and then, with r²SCAN+rVV10, the best at each charge that the defect held. A relaxation stops, often at its first step in the second functional, once it is predicted to gain under 4 meV more in the first or 8 meV in the second, and that gain is counted. One that runs out of steps may have up to 50 meV left. The size correction (after Kumagai and Oba) uses a static permittivity taken as 14.4 to 19.1 by axis. In our DFT code's perturbation theory with r²SCAN a polar vibration is too near zero in frequency to fix the permittivity, and that vibration is taken as real and very soft.", "Only the nearest neighbours are listed, so longer bonds may be left out.", "The remaining notes are on the crystal's structure and ground state.", "The gap in r²SCAN+rVV10 is typically 20 to 30% too narrow, by our tests.", "With spin–orbit coupling a gap in r²SCAN+rVV10 is usually too narrow, so it needn't be nearer the real one than the gap without."], "caution": "Some of these results are doubtful; see the notes after them.", "structure": {"cell": {"a": 7.132, "b": 19.116, "c": 11.54}, "sites": [["Tl", "8c", 0.1695, 0.1969, 0.2476], ["La", "8c", 0.2277, 0.0664, 0.8935], ["Ge", "8c", 0.2158, 0.1134, 0.5564], ["Se", "8c", 0.0331, 0.685, 0.0015], ["Se", "8c", 0.0726, 0.5844, 0.4069], ["Se", "8c", 0.0932, 0.6605, 0.7031], ["Se", "8c", 0.1232, 0.0047, 0.6411]], "relaxed_in": "r²SCAN+rVV10", "starting_structure": "a measured one from the Crystallography Open Database"}, "values": {"host_band_gap_eV": 1.99, "stable_charges": null, "transition_levels": [{"charges": "+1/-1", "above_valence_band_eV": null, "below_conduction_band_eV": null}, {"charges": "-1/-3", "above_valence_band_eV": 1.02, "below_conduction_band_eV": 0.97}]}, "ground_state": {"method": "r²SCAN+rVV10", "program": "our DFT code", "energy_above_hull_meV_per_atom": 0, "magnetic_order": "none"}, "notes_on_the_results": {"notes": ["VASP then ran HSE06 on five of the defect's structures and on the perfect cell, with the atoms held. Those are the states that were stable in r²SCAN or might become so, and the hybrid hasn't tested any other charge. The valence-band top is the perfect cell's highest level, moved by r²SCAN's step from its k-point to the true top, and the gap of 2.0 eV is HSE06's by our DFT code. These values leave out spin–orbit coupling, which narrows the ground state's gap by 0.13 eV.", "As the Fermi level rises through the gap, the defect's charge seems to go from +1 to −1, then −3. (+1/−1) isn't settled: at a charge of 0, its hole might trap itself in so polar a crystal, and no distortion that would trap it was calculated. Whatever that state's energy, the charges +1 and −1 cross 0.29 eV above the valence-band top and 1.70 eV below the conduction-band bottom, so the acceptor level is at least that deep. The charge of +1 may not be stable at all, since the state at a charge of 0 may lie lower. (−1/−3) lies 1.02 eV above the valence-band top and 0.97 eV below the conduction-band bottom. It takes more than one electron at once (negative U), and there the charge −2 lies 0.36 eV higher.", "Counting from the valence-band top, the study from r²SCAN+rVV10's energies, in the same gap, has (+1/−1) unsettled at 0.27 eV; (−1/−3) at 0.88 eV.", "At a charge of −3, one Tl atom nearby moves 1.0 Å towards the site, and then has 5 Se at 3.05 to 3.68 Å and 1 Tl at 3.56 Å. At a charge of −1, one Se atom nearby moves 1.8 Å, and then has 1 Se at 2.40 Å and 1 Ge at 2.45 Å, while 2 other Se atoms move 0.9 Å. At a charge of +1, one Se atom nearby moves 2.6 Å, into the empty site, and then has 2 Se at 2.35 to 2.39 Å.", "At a charge of +1 and 0 at least one starting structure didn't settle, or rearranged the whole cell, and is left out. At a charge of −1 or above, the vacancy's holes can bond the anions around it in many ways. So further starting structures brought those anions together, or moved one towards the empty site. The most promising new structures, if any, were also relaxed in r²SCAN+rVV10, and count where it finds them clearly lower. A still lower one isn't ruled out.", "The remaining notes are on the crystal's structure and ground state.", "The ground state's band edges weren't searched for again with spin–orbit coupling, so its gap with that may be too wide."], "on_the_method": {"known_error": "This sort of defect wasn't checked systematically, but donors' levels deeper than 0.1 eV were 0.3 eV from measured ones on average, and anion vacancies' 0.5 eV."}}, "run_times": {"this_property": ["Our DFT code, r²SCAN single point (56 atoms, 6 k-points): 1.7 min on 4 vCPUs (Intel Xeon).", "Our DFT code, r²SCAN single point (56 atoms, 30 k-points): 59 s on 16 vCPUs (Intel Xeon).", "Our DFT code, r²SCAN single point with band energies, 5 runs (56 atoms): from 33 s (6 k-points, bands at 23 k-points) to 1.8 min (6 k-points, bands at 42 k-points) on 16 vCPUs, summing to 4.8 min.", "Our DFT code, HSE06 single point with band energies (56 atoms, 4 k-points, bands at 3 k-points): 17 min on 32 vCPUs (Intel Xeon).", "Our DFT code, r²SCAN DFPT Γ-point phonons, permittivity and Born charges with their ground state (56 atoms, 12 k-points, further k-points of its own for the field's response): 16 min on 16 vCPUs (Intel Xeon).", "pydefect, finite-size charge corrections, 81 runs: 2 to 7 s each on 4 vCPUs, summing to 3.8 min.", "Its runs, timed or not, include those on the perfect crystal, and the semilocal search for the defect's structures."]}}